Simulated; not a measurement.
{"formula": "EuPuF6", "space_group": "R-3m", "property": "optical response and colour of a metal", "method": {"name": "r²SCAN+U (U = 1 eV on Pu)", "program": "dft", "known_error": "In our tests on 21 metals, its reflectance near 633 nm missed the measured one by 4 percentage points in the median, but by 19 to 28 in copper, TiN and AuAl₂, and in an earlier test by 38 in VN."}, "notes": ["The spectrum is that of independent particles, without local fields or spin–orbit coupling. The free electrons' damping isn't calculated, but taken as 0.1 eV. The transitions between bands are smeared by 0.1 eV, and their lifetimes, which would smooth peaks and dips, are left out.", "A reflectance is a flat surface's at normal incidence, and the colour is that of its mirror reflection in daylight. They and ε are means over polarisations. The film is free-standing and has that mean ε, and the sunlight is AM1.5G. The sphere is far smaller than the wavelength, and a value for a range is a mean over photon energy.", "The lowest plasmon is taken as the first energy at which ε₁ rises through zero with an ε₂ under 2, or under 5 if that zero is sharp. The strongest peak of energy loss can lie far higher.", "The remaining notes are on the crystal's structure and ground state.", "r²SCAN can make the volume of a compound of divalent Eu 5% too small. It also binds trivalent Eu too weakly, by about 0.6 eV for each Eu atom beyond its usual error, in our test against measurement.", "An order of f orbitals can distort a crystal far more here than it really does.", "r²SCAN+U can choose the wrong magnetic order, or give one to a crystal that really has none."], "caution": "The crystal's structure or ground state is in some doubt; see the notes after the results.", "structure": {"cell": {"a": 6.313, "c": 16.251}, "sites": [["Eu", "3a", 0, 0, 0], ["Pu", "3b", 0, 0, 0.5], ["F", "18h", 0.1614, 0.8386, 0.5844]], "relaxed_in": "r²SCAN+U (U = 1 eV on Pu)", "starting_structure": "a calculated one from the Alexandria database"}, "values": {"unscreened_plasma_energy_of_free_electrons_eV": 0.5, "polarisation_of_plasmon_and_onset": "none, as they are those of the mean ε", "lowest_plasmon_eV": 0.37, "interband_onset_eV": 9.48, "width_of_clear_window_above_plasmon_eV": 9.11, "reflectance_percent": {"450 nm": 3, "550 nm": 4, "633 nm": 2, "650 nm": 3}, "permittivity_at_633_nm": {"ε1": 1.7, "ε2": 0.27}, "interband_ε2": {"0.5 eV": 0.24, "0.75 eV": 0.15, "1 eV": 0.02, "1.25 eV": 0.08, "1.5 eV": 0.05, "2 eV": 0.14, "3 eV": 0.02, "5 eV": 0.22}, "colour_CIELAB": {"L*": 20, "a*": -2, "b*": 2, "C*": 3}, "sunlight_absorbed_by_an_opaque_piece_percent": 97, "daylight_through_a_10_nm_film_percent": 97, "width_of_hyperbolic_range_eV": 0.0, "absorption_of_a_small_sphere_in_water_um2_per_um3": {"400 to 700 nm": 1.0, "700 to 1350 nm": 0.53}, "mean_interband_ε2_from_800_to_2500_nm": 0.14}, "ground_state": {"method": "r²SCAN+U", "program": "dft", "energy_above_hull_meV_per_atom": 121, "magnetic_order": "ferromagnetic"}, "notes_on_the_results": {"notes": ["With the transitions between bands, the lowest plasmon lies at 0.37 eV, where the mean ε₁ rises through zero and ε₂, with the free electrons' part, is 0.47. By axis, the lowest plasmons are: 0.36 eV across c and 0.38 eV along c.", "Up to 8 eV, the mean ε₂ of the transitions between bands has 5 peaks, of which the lowest in energy and the most prominent are 0.54 at 0.6 eV, 0.41 at 1.8 eV, 0.95 at 6.5 eV and 0.75 at 7.4 eV. It first reaches 1 at 9.48 eV. It stays under 1 from the plasmon up to 9.48 eV, which is a clear window of 9.11 eV.", "Between 0.5 and 5 eV, a small sphere of it in water absorbs with its most prominent peak at 2.32 eV, where its cross-section for each volume is 4.0 μm² per μm³ and ε is 2.0 + 0.58i. The sphere's plasmon needs ε₁ near −3.5 and a small ε₂.", "These are the figures of the magnetic order that is given, and can change much with that order. The plasma energy and colour can be far off if the moments are false. Correlation, which makes the electrons of a narrow f band heavier, is left out, so the real plasma energies are probably lower. r²SCAN+U misplaces the f levels of Eu and Pu, so the transitions from or to them are unreliable.", "The remaining notes are on the crystal's structure and ground state.", "The crystal's relaxation began in space group Fm-3m with 8 atoms in the primitive cell, and didn't keep that symmetry.", "The ground state's moments on plutonium are the spins alone, without the orbital moments that spin–orbit coupling brings. The real moments on plutonium, and their order, may be quite different, or they may vanish.", "Its Eu has a moment of about 6 μB, which marks it as trivalent, or nearly so. The real trivalent ion has no moment in its ground state, since its orbital moment, which is left out here, cancels its spin. r²SCAN+U also puts its one empty majority-spin 4f level at or just above the Fermi level, which closes any real gap or makes it far too narrow.", "r²SCAN puts europium's filled 4f states too high, which often closes a gap, and then makes its magnetic order unreliable. In that functional the crystal's electrons nearly fill whole bands, so the real one may well be a semiconductor.", "Spin–orbit coupling takes the ground state's density of states at the Fermi level from 1.02 to 0.24 per eV per atom. So large a change may come from a sharp peak, and is then unreliable."]}, "run_times": {"this_property": ["r²SCAN+U single point with independent-particle optics (8 atoms, 8×8×8 k-mesh, 77 empty bands, k·p interpolation between the k-points, spin-polarised): 23 min on 16 vCPUs (Intel Xeon)."]}}